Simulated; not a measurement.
{"formula": "SrPuO2(TeO3)2", "space_group": "C2/m", "property": "magnetic ordering temperature, exchange couplings and magnons", "method": {"name": "r²SCAN+rVV10 fit to collinear orders' energies, with a classical Monte Carlo", "program": "The DFT code and UppASD 6.0.2", "known_error": "Our tests had too few crystals with such spins to give its error."}, "notes": ["These values belong to the calculated collinear order, which may well not be the real one, and another order would have others.", "The couplings are from the energies of collinear orders, with the relaxed crystal held. 10 runs were made, in cells of up to 24 atoms. The k-meshes have 24 to 36 points.", "The Curie–Weiss temperature is much rougher than an ordering temperature, and can have the wrong sign where couplings compete.", "With the same couplings, quantum spins S would have mean-field and Curie–Weiss temperatures (S + 1)/S times as large as these classical ones.", "The remaining notes are on the crystal's structure and ground state.", "A partly filled 5f shell has several states in r²SCAN, and a calculation can end in one that is up to 0.1 eV per atom above the lowest, with another gap and another ranking of the magnetic orders.", "r²SCAN puts the filled 5f levels of plutonium too high and the empty ones too low, so the real gap may be much wider than r²SCAN's, as it was by 1.5 to 2 eV in our tests of three dioxides.", "With spin–orbit coupling a gap in r²SCAN+rVV10 is usually too narrow, so it needn't be nearer the real one than the gap without.", "r²SCAN+rVV10 can choose the wrong magnetic order, or give one to a crystal that really has none."], "caution": "The crystal's structure or ground state is in some doubt; see the notes after the results.", "structure": {"cell": {"a": 13.19, "b": 5.745, "c": 5.389, "beta": 110.64}, "sites": [["Sr", "2a", 0, 0, 0], ["Pu", "2d", 0, 0.5, 0.5], ["Te", "4i", 0.2101, 0, 0.7215], ["O", "4i", 0.1768, 0, 0.3606], ["O", "4i", 0.4303, 0, 0.7284], ["O", "8j", 0.1102, 0.2283, 0.7536]], "relaxed_in": "r²SCAN+rVV10", "starting_structure": "a calculated one from the Alexandria database"}, "values": {"curie_temperature_K": null}, "ground_state": {"method": "r²SCAN+rVV10", "program": "dft", "energy_above_hull_meV_per_atom": 106, "magnetic_order": "ferromagnetic", "kind_of_order_is_decided_in_this_method": false}, "notes_on_the_results": {"notes": ["Because of the f moments of Pu, none of the figures below is given as a value.", "They are fitted to E = −Σ J e·e over pairs of unit vectors, so a positive J favours parallel spins. There are 5 couplings, out to 7.9 Å, which take in those of longer bonds. They have as many terms as there are energies, so nothing tests the fit. The spins are Pu 2.0 μB, by the orders' net moments. Spin–orbit coupling is left out, and the functional describes the f moments of Pu badly, so what follows may be far from the truth.", "The chief couplings in meV, each with the first atom's number of such neighbours: Pu–Pu −0.05 (2 at 5.39 Å), +0.38 (2 at 5.75 Å), +0.02 (4 at 7.19 Å), +0.01 (4 at 7.47 Å), 0.00 (4 at 7.88 Å).", "All of one atom's couplings add up to: Pu +0.80 meV.", "Cooled in UppASD, the model ends in a spiral with a period of about 13 Å, 0.05 meV per spin below this order. That gain is 10.9% of the cooled state's energy. In that state the Pu–Pu pairs at 5.39 Å that are parallel in this order have a mean cosine of −0.81, and the Pu–Pu pairs at 7.47 Å that are parallel in this order have a mean cosine of −0.16.", "In a classical Monte Carlo (UppASD) the cooled state orders at 1.3 K, against 3.5 K in mean field. That state isn't the collinear order that was calculated. The Curie–Weiss temperature is +3.1 K for these classical spins.", "The remaining notes are on the crystal's structure and ground state.", "The ground state's moments on plutonium are the spins alone, without the orbital moments that spin–orbit coupling brings. The real moments on plutonium, and their order, may be quite different, or they may vanish.", "The magnetic order is undecided, since the lowest states are too close to rank with confidence."]}, "run_times": {"this_property": ["r²SCAN+rVV10 single point, 10 runs (24 atoms, spin-polarised): from 19 s (30 k-points) to 59 s (36 k-points) on 16 vCPUs, summing to 7.5 min.", "UppASD, classical Heisenberg Monte Carlo temperature scan with the model's ground state (1 spin and 8 couplings per cell, supercells of some thousands of spins): 18 s on 16 vCPUs (Intel Xeon).", "Together these used 2.1 vCPU-hours."]}}